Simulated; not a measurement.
{"formula": "Au3Zn", "space_group": "Cmce", "property": "Bader charges", "method": {"name": "r²SCAN, with Bader's analysis of the density", "program": "our DFT code", "known_error": "In our tests on over 100 crystals, our DFT code's and VASP's mean charges of an element differed by 0.01 e in the median, and by about 0.3 e at most, in perchlorates, where our DFT code's match a calculation with all the electrons."}, "notes": ["Sites are numbered by element in the order of the structure's list, and are given only where an element's atoms differ by 0.05 e or more.", "A Bader charge is not an oxidation state: in a salt it's usually smaller, and in an alloy it also counts how the atoms share the space.", "Our own script averages the atoms' charges, and gives any maximum of the density on a bond between two like atoms of a non-metal or metalloid to those atoms.", "Electrons between the atoms, as in an electride, count as an atom's unless the density has a maximum there.", "The values leave out spin–orbit coupling."], "structure": {"cell": {"a": 16.634, "b": 5.657, "c": 5.652}, "sites": [["Au", "8d", 0.1189, 0, 0], ["Au", "8e", 0.25, 0.2514, 0.25], ["Au", "8f", 0, 0.1794, 0.3204], ["Zn", "8d", 0.3632, 0, 0]], "relaxed_in": "r²SCAN", "starting_structure": "a measured one from the Crystallography Open Database"}, "values": {"mean_charges_e": {"Au": -0.23, "Zn": 0.69}, "charges_of_unlike_sites_e": {"Au1": -0.24, "Au2": -0.27, "Au3": -0.18}, "mean_basin_volumes_Å3": {"Au": 18.4, "Zn": 11.2}}, "ground_state": {"method": "r²SCAN", "program": "our DFT code", "energy_above_hull_meV_per_atom": 0, "magnetic_order": "none"}, "run_times": {"this_property": ["Our DFT code, r²SCAN single point with Bader charges (16 atoms, 324 k-points): 19 s on 16 vCPUs (AMD EPYC)."]}}